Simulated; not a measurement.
{"material": "amorphous Ge₃₈In₉Se₅₃", "nominal_atomic_percent": {"Ge": 38.0, "In": 9.0, "Se": 53.0}, "how_its_cells_were_made": "A learned potential (a NEP) cooled 6 melts of about 99 atoms (starting temperature 1200 K) at 0.7 to 2.1 K/ps, under 0.3 GPa, and another, PET-MAD, annealed them. VASP, in r²SCAN+rVV10 without spin, then relaxed each glass's atoms and volume at 0 K. The melts were cooled under a load, which was chosen to bring six trial glasses near their measured densities. So fast a quench leaves more disorder than a real glass has, and the composition may really crystallise or unmix.", "cell": "Number 1 of 6. One cell's values scatter about the glass's.", "atoms_in_the_cell": {"Ge": 37, "In": 8, "Se": 52}, "structure": {"method": "A learned potential's quench, last relaxed in r²SCAN+rVV10 by our DFT code.", "cubic_cell_side_angstrom": 13.708, "positions_angstrom": {"Ge": [[10.57, 1.89, 6.53], [3.81, 2.97, 2.07], [3.42, 5.66, 6.03], [0.42, 9.01, 13.24], [8.91, 11.36, 2.87], [6.95, 9.53, 5.47], [13.29, 12.31, 6.26], [3.99, 8.45, 9.36], [0.03, 0.05, 0.75], [11.09, 12.45, 13.32], [4.51, 11.55, 2.47], [8.59, 0.21, 6.13], [10.39, 9.27, 2.49], [10.68, 8.4, 12.43], [0.22, 3.69, 0.21], [2.72, 12.67, 10.07], [7.76, 3.76, 11.03], [10.85, 4.28, 10.27], [12.96, 11.05, 9.44], [3.84, 3.72, 4.53], [6.95, 3.38, 0.8], [1.79, 0.42, 3.75], [3.66, 10.28, 12.67], [10.12, 3.65, 2.88], [3.9, 8.02, 1.97], [3.38, 2.53, 10.96], [12.18, 8.62, 9.95], [11.89, 6.99, 1.3], [7.52, 2.09, 4.59], [4.85, 6.17, 9.01], [7.95, 10.89, 12.96], [5.17, 7.59, 5.76], [9.23, 0.79, 9.26], [6.62, 7.41, 11.93], [1.91, 9.21, 10.5], [12.81, 4.0, 7.43], [6.02, 0.15, 10.13]], "In": [[0.7, 10.37, 2.79], [13.01, 1.47, 10.24], [8.28, 8.33, 8.71], [10.29, 10.16, 6.3], [13.7, 4.28, 4.07], [6.93, 6.85, 0.89], [1.18, 8.7, 6.83], [3.85, 0.79, 6.97]], "Se": [[8.33, 4.3, 4.56], [4.36, 0.28, 11.84], [4.91, 4.6, 0.56], [0.58, 7.53, 9.14], [1.2, 11.35, 7.99], [8.81, 8.83, 0.62], [7.22, 2.02, 12.64], [11.32, 12.06, 7.97], [6.72, 6.42, 7.47], [13.49, 12.67, 11.12], [1.34, 6.49, 5.19], [8.72, 4.95, 0.6], [13.48, 12.95, 3.21], [3.06, 12.77, 5.2], [2.4, 0.71, 1.49], [13.08, 9.88, 5.24], [8.0, 12.76, 10.63], [0.47, 7.87, 1.81], [12.73, 5.53, 13.07], [10.13, 12.58, 4.63], [1.78, 2.44, 5.18], [6.69, 11.56, 3.96], [1.68, 11.08, 0.28], [5.49, 5.31, 11.15], [7.87, 10.64, 7.51], [3.21, 9.76, 3.73], [12.43, 2.19, 1.17], [8.97, 8.39, 4.77], [11.75, 2.3, 4.45], [1.23, 2.11, 12.31], [1.72, 4.59, 1.88], [10.19, 10.71, 11.58], [4.94, 12.56, 8.45], [3.85, 9.32, 7.12], [8.72, 12.71, 0.85], [6.94, 2.19, 9.16], [10.54, 1.9, 11.17], [6.03, 9.28, 10.4], [11.57, 5.7, 3.42], [3.22, 4.64, 8.29], [13.36, 4.17, 9.83], [10.2, 4.01, 7.72], [6.66, 1.58, 2.39], [2.2, 1.29, 9.03], [10.89, 8.04, 7.92], [2.69, 7.89, 12.48], [12.75, 1.42, 7.55], [8.89, 7.11, 11.0], [5.87, 7.13, 3.22], [5.33, 9.84, 0.76], [5.48, 2.66, 6.04], [12.0, 10.66, 1.05]]}}, "density": {"method": "The volume that VASP's r²SCAN+rVV10 gave after the learned potential's quench.", "known_error": "It was about 4% under the measured density in 32 chalcogenide glasses and films.", "g_per_cm3": 4.97}, "thermal_conductivity": {"method": "Calculated by the harmonic theory of Allen and Feldman, in r²SCAN+rVV10 without spin, by our plane-wave PAW DFT code. That relaxed the cell's atoms again at its volume, to 0.003 eV/Å, and found its force constants by perturbation theory, at 300 eV and Γ. They were interpolated to 4×4×4 wavevectors, with the long-ranged forces of the Born charges. A mode's diffusivity sums its couplings to the others by the heat flux, and we gave that sum's delta function a Gaussian's standard deviation of 0.43 meV, which is four spacings of the lower half of the modes. The modes have Bose–Einstein statistics, and the structure is frozen at every temperature. Anharmonicity, the long free paths of sound waves, any electrons' heat and a film's interfaces are left out.", "known_error": "It usually reads low, and it failed its check on changes. For about 35 chalcogenide glasses and films at room temperature, it gave a median of about 0.75 of the measured value, and 0.6 to 1.15 for eight in ten. Most bulk selenides read about 0.7, as did Ge₂Sb₂Te₅, the best-measured film, while one laboratory's films and two Te-rich glasses mostly read high. It followed the changes among bulk Ge–Ga–Se glasses, but among like tellurides it did worse than assuming none. Other temperatures are unchecked, and many such glasses soften or crystallise below 600 K.", "at_300_k_w_per_m_k": 0.201, "along_x_y_and_z_at_300_k_w_per_m_k": [0.217, 0.164, 0.222], "by_temperature_w_per_m_k": {"100 K": 0.175, "150 K": 0.19, "200 K": 0.196, "250 K": 0.199, "300 K": 0.201, "400 K": 0.203, "500 K": 0.204, "600 K": 0.204}}, "dielectric_response": {"method": "Perturbation theory in r²SCAN+rVV10 by our DFT code, on one shifted k-point, with the ions' part from the harmonic modes at Γ. One soft mode can dominate that part in a cell.", "known_error": "These weren't checked against measurements, and defect levels in a quenched cell's gap can inflate them. In 99 chalcogenide cells the electronic constant was a median 6% above that of a method in VASP, and the static one 9%. In this cell, the program warned that the k-points may be too few for this response.", "electronic_dielectric_constant": 13.2, "static_dielectric_constant": 32.3, "mean_born_charges_e": {"Ge": 2.21, "In": 3.61, "Se": -2.12}}, "notes_on_the_results": {"remarks": ["1 of the 6 melts showed Bragg peaks at first, and ended amorphous only when cooled again, faster."]}, "run_times": ["r²SCAN+rVV10 relaxation, perturbation theory with a field and Allen–Feldman sums in our DFT code (97 atoms): 743 s on 16 vCPUs (AMD EPYC)."]}